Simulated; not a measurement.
{"material": "amorphous SiO₂/largely crystalline HfO₂ with an oxide layer of 75% Cs and 25% Mg", "family": "dipole layers between amorphous silica and largely crystalline hafnia", "design": {"dopant": "Cs", "codopant": "Mg", "share": 25}, "added_cations_1e14_per_cm2": {"Cs": 5.44, "Mg": 1.81}, "method": "Learned potentials made this structure. NEP89 quenched the two films, and PET-MAD relaxed them, and then, with every mass set to 25 u, melted the middle of the stack at 5000 K, held it at 3200 K for 4.5 ps, cooled it to 1400 K in 9 ps and then to 100 K, and relaxed it. r²SCAN at 500 eV (PAW, Γ point, dipole correction) then relaxed it for up to 12 steps, towards 0.12 eV/Å. Atoms tagged 0 stayed where the potentials put them, and those tagged 2 moved as one body. The undoped stacks' and crystalline oxides' values were calculated beforehand in the DFT code, with the same PAW files. A threshold shift is the vacuum step of a blank, which is the same stack with a layer of HfO₂, less this stack's.", "check_against_measurements": "This method missed its check: for six elements, differences between mean shifts were 0.32 V off, where 0.25 was allowed and predicting no change gives 0.44. That supports a large change's direction, and not its size. The other quantities are unchecked. No measured shift was compared for Cs.", "limits": "There is no silicon channel, gate metal or fixed charge, and the layer was put at the interface by hand. The potentials have no explicit long-range electrostatics. PET-MAD's energies favour large dipoles more than r²SCAN's do, so it probably exaggerates differences between layers. The slab's free faces can set its gap. The melt's height is fixed by an assumed volume for each oxide, which the added thickness mostly repeats.", "note": "This is one small glass. Its step scatters from glass to glass by 0.6 to 1.2 V, depending on the layer, so only the mean of many is a prediction. A state's shares are as the DFT code divides it among the atoms, and another division would give other shares.", "zero_of_the_shifts": "The blank only adds HfO₂ to HfO₂, which should shift nothing, yet its vacuum step lies 0.26 ± 0.05 V from that of the stack with no layer, for an unknown cause. So the zero of these shifts is unsure by about that much, and those from the blank were mostly more negative than the measured ones.", "threshold_shift_of_all_cells_V": {"mean": -1.752, "standard_error": 0.116, "cells": 122, "mean_from_the_stack_with_no_layer": -1.481}, "r2SCAN": {"vacuum_step_hafnia_less_silica_eV": 1.089, "slab_gap_eV": 2.652, "highest_filled_state_shares": {"O": 0.94, "Si": 0.0, "Hf": 0.03, "Cs": 0.02, "Mg": 0.0}, "lowest_empty_state_shares": {"O": 0.67, "Si": 0.23, "Hf": 0.0, "Cs": 0.1, "Mg": 0.0}, "threshold_shift_V": -2.378, "largest_force_left_eV_per_angstrom": 0.167, "dopants": {"Cs": {"effective_coordination_number": 4.81, "oxygen_bond_angstrom": 2.996, "share_of_its_oxygens_on_Si": 0.48, "share_of_its_oxygens_on_Hf": 0.56}, "Mg": {"effective_coordination_number": 3.82, "oxygen_bond_angstrom": 1.969, "share_of_its_oxygens_on_Si": 0.43, "share_of_its_oxygens_on_Hf": 0.57}}, "Si_O_Si_bridges": 47, "oxygens_on_one_Si": 3, "O_O_bonds": 0}, "structure_from_the_learned_potentials": {"cell_angstrom": [10.5, 10.5, 30.0], "elements": "O O O Si O Si Si Si Si O O O Si O O Si O O Si O Si O O Si O Si O Si O Si O O O O O Si O O Si O Si O O O O O O Si O O O O O O O Si O Si Si Si Si O Si O O O O O Si O O O O Hf O Hf Hf O O O O O O O O O Hf Hf O O O Hf O Hf O O O O Hf O Hf O O O Hf O Hf Hf O O O O Hf Hf Hf O Hf Hf O Hf O O O Hf Hf Hf O O O Hf O Hf O O O O O O O O Hf O O O O O O O Cs Cs Cs Cs Mg Mg Cs O Cs", "tags": "1010011110010111110000110000100011111101010100100001000111101011010101002212212212222111212111222221221121112122122111121111221212211121211112221111111111111", "positions_angstrom": [[2.473, 5.236, 10.608], [8.64, 5.703, 7.674], [2.389, 9.853, 9.245], [5.654, 4.928, 6.864], [6.681, 10.021, 8.974], [6.091, 0.982, 9.216], [0.441, 3.081, 13.804], [2.475, 6.573, 11.622], [1.369, 4.737, 9.456], [6.353, 4.644, 8.31], [8.553, 8.902, 7.556], [0.983, 2.07, 12.665], [1.719, 0.686, 8.655], [8.493, 0.653, 12.167], [8.814, 6.009, 11.842], [9.457, 10.014, 11.507], [4.761, 0.844, 10.135], [0.539, 10.248, 11.796], [2.967, 1.622, 6.086], [2.766, 3.223, 5.775], [8.082, 9.222, 9.053], [2.188, 3.916, 8.144], [7.992, 7.767, 9.786], [1.557, 1.025, 11.61], [8.873, 7.211, 5.527], [7.969, 4.474, 8.521], [9.904, 9.843, 5.515], [2.728, 4.519, 6.728], [10.187, 4.293, 12.923], [0.227, 0.651, 6.056], [0.451, 7.987, 6.896], [4.494, 1.259, 5.592], [8.125, 3.237, 12.111], [9.184, 10.065, 9.904], [8.205, 4.5, 10.071], [2.955, 8.38, 9.435], [1.461, 1.522, 10.05], [6.515, 7.369, 11.768], [8.563, 2.838, 6.133], [3.129, 0.813, 12.089], [8.208, 5.837, 6.103], [7.154, 1.825, 10.114], [2.876, 1.287, 7.68], [5.917, 1.487, 12.363], [8.455, 3.114, 7.747], [5.592, 3.574, 5.999], [1.684, 6.57, 12.954], [9.53, 8.482, 6.342], [0.432, 0.506, 7.671], [6.58, 5.996, 6.056], [1.726, 0.815, 5.394], [2.062, 7.805, 10.652], [4.114, 5.325, 6.99], [0.811, 6.047, 8.682], [7.326, 1.817, 5.718], [8.11, 7.376, 11.359], [5.015, 9.494, 12.145], [4.692, 0.53, 11.725], [5.056, 8.02, 11.445], [1.43, 6.865, 7.43], [7.459, 1.819, 11.723], [1.761, 5.754, 6.279], [9.267, 4.422, 11.414], [0.129, 4.159, 10.371], [8.563, 4.352, 5.447], [4.066, 6.877, 12.048], [5.712, 1.647, 7.831], [4.531, 8.252, 9.907], [5.797, 2.002, 6.26], [8.943, 8.583, 12.085], [2.737, 7.598, 8.061], [9.898, 2.016, 5.752], [8.169, 3.05, 22.793], [9.643, 10.048, 24.178], [1.518, 2.038, 17.658], [9.644, 3.049, 24.178], [1.805, 8.298, 23.074], [6.834, 8.19, 20.965], [0.439, 4.797, 24.545], [2.918, 6.548, 22.79], [9.549, 8.409, 20.47], [5.64, 6.55, 22.596], [8.498, 1.3, 24.606], [3.246, 4.799, 24.604], [8.167, 6.552, 22.794], [2.156, 4.634, 17.422], [5.454, 3.102, 20.374], [2.801, 8.349, 18.865], [0.438, 8.299, 24.548], [6.821, 9.676, 18.845], [5.638, 10.049, 22.597], [5.484, 9.914, 20.28], [3.65, 3.075, 19.105], [0.243, 6.588, 20.508], [0.392, 3.048, 22.59], [5.687, 1.298, 24.553], [2.921, 3.049, 22.789], [8.498, 8.301, 24.606], [4.392, 3.048, 24.18], [3.958, 10.146, 18.682], [7.056, 1.3, 23.082], [3.245, 1.3, 24.603], [6.518, 3.386, 18.682], [1.434, 6.684, 18.951], [7.057, 4.8, 23.08], [1.456, 9.968, 18.886], [5.496, 6.58, 20.379], [0.338, 9.964, 20.481], [0.389, 10.048, 22.591], [6.937, 4.814, 20.922], [0.39, 6.549, 22.591], [8.499, 4.801, 24.605], [8.141, 8.137, 19.006], [7.054, 8.3, 23.083], [1.808, 4.797, 23.074], [1.637, 1.176, 20.926], [2.824, 4.991, 19.289], [2.72, 1.231, 19.214], [9.609, 0.877, 19.84], [4.389, 10.048, 24.181], [1.592, 8.244, 20.94], [10.071, 2.527, 15.036], [4.406, 4.86, 20.689], [8.032, 4.727, 19.022], [1.806, 1.299, 23.074], [9.643, 6.549, 24.177], [9.365, 6.319, 19.047], [5.687, 4.798, 24.55], [2.188, 8.109, 17.005], [4.39, 6.547, 24.18], [5.642, 3.048, 22.596], [9.256, 2.36, 21.027], [9.455, 4.054, 20.276], [9.232, 3.857, 17.575], [3.245, 8.299, 24.602], [4.328, 8.307, 20.465], [0.438, 1.3, 24.545], [4.598, 1.245, 20.527], [1.571, 4.992, 20.91], [7.284, 1.701, 20.995], [0.553, 3.688, 16.735], [2.917, 10.049, 22.79], [8.167, 10.05, 22.793], [5.686, 8.299, 24.555], [6.84, 6.489, 18.77], [4.042, 6.53, 18.766], [9.293, 8.472, 17.459], [1.632, 3.851, 14.607], [4.188, 2.741, 16.291], [5.231, 4.328, 10.979], [7.893, 5.046, 15.181], [0.761, 10.225, 15.871], [0.298, 7.092, 17.317], [0.728, 5.613, 14.188], [3.847, 6.547, 15.698], [0.039, 5.692, 15.933], [8.078, 1.113, 17.288]]}, "structure_after_r2SCAN": {"cell_angstrom": [10.5, 10.5, 30.0], "elements": "O O O Si O Si Si Si Si O O O Si O O Si O O Si O Si O O Si O Si O Si O Si O O O O O Si O O Si O Si O O O O O O Si O O O O O O O Si O Si Si Si Si O Si O O O O O Si O O O O Hf O Hf Hf O O O O O O O O O Hf Hf O O O Hf O Hf O O O O Hf O Hf O O O Hf O Hf Hf O O O O Hf Hf Hf O Hf Hf O Hf O O O Hf Hf Hf O O O Hf O Hf O O O O O O O O Hf O O O O O O O Cs Cs Cs Cs Mg Mg Cs O Cs", "tags": "1010011110010111110000110000100011111101010100100001000111101011010101002212212212222111212111222221221121112122122111121111221212211121211112221111111111111", "positions_angstrom": [[2.376, 5.232, 10.645], [8.64, 5.703, 7.674], [2.39, 9.845, 9.21], [5.654, 4.928, 6.864], [6.681, 10.021, 8.974], [6.075, 0.974, 9.222], [0.453, 3.183, 13.669], [2.374, 6.594, 11.639], [1.327, 4.721, 9.452], [6.353, 4.644, 8.31], [8.553, 8.902, 7.556], [0.987, 2.074, 12.612], [1.719, 0.686, 8.655], [8.474, 0.668, 12.141], [8.787, 6.034, 11.779], [9.43, 10.018, 11.502], [4.742, 0.81, 10.125], [0.513, 10.231, 11.784], [2.967, 1.622, 6.086], [2.766, 3.223, 5.775], [8.082, 9.222, 9.053], [2.188, 3.916, 8.144], [7.945, 7.778, 9.78], [1.543, 1.002, 11.605], [8.873, 7.211, 5.527], [7.969, 4.474, 8.521], [9.904, 9.843, 5.515], [2.728, 4.519, 6.728], [10.171, 4.302, 12.723], [0.227, 0.651, 6.056], [0.451, 7.987, 6.896], [4.494, 1.259, 5.592], [8.053, 3.258, 12.075], [9.191, 10.054, 9.891], [8.128, 4.515, 10.065], [2.946, 8.375, 9.438], [1.464, 1.506, 10.041], [6.463, 7.342, 11.775], [8.563, 2.838, 6.133], [3.109, 0.763, 12.082], [8.208, 5.837, 6.103], [7.123, 1.828, 10.11], [2.876, 1.287, 7.68], [5.891, 1.462, 12.355], [8.455, 3.114, 7.747], [5.592, 3.574, 5.999], [1.516, 6.684, 12.922], [9.53, 8.482, 6.342], [0.432, 0.506, 7.671], [6.58, 5.996, 6.056], [1.726, 0.815, 5.394], [2.029, 7.81, 10.625], [4.114, 5.325, 6.99], [0.811, 6.047, 8.682], [7.326, 1.817, 5.718], [8.056, 7.385, 11.35], [5.003, 9.472, 12.147], [4.674, 0.506, 11.72], [4.999, 7.988, 11.468], [1.43, 6.865, 7.43], [7.424, 1.831, 11.722], [1.761, 5.754, 6.279], [9.206, 4.427, 11.368], [0.031, 4.114, 10.225], [8.563, 4.352, 5.447], [3.98, 6.868, 12.064], [5.712, 1.647, 7.831], [4.512, 8.23, 9.92], [5.797, 2.002, 6.26], [8.863, 8.607, 12.087], [2.737, 7.598, 8.061], [9.898, 2.016, 5.752], [7.033, 2.957, 22.568], [8.507, 9.956, 23.952], [0.367, 2.004, 17.55], [8.508, 2.956, 23.952], [0.669, 8.206, 22.849], [5.761, 8.076, 20.699], [-0.698, 4.704, 24.32], [1.782, 6.456, 22.564], [8.497, 8.361, 20.163], [4.503, 6.458, 22.371], [7.361, 1.207, 24.381], [2.11, 4.706, 24.379], [7.031, 6.459, 22.568], [1.091, 4.587, 17.275], [4.323, 3.0, 20.182], [1.77, 8.282, 18.685], [-0.698, 8.207, 24.323], [5.779, 9.538, 18.552], [4.502, 9.956, 22.371], [4.454, 9.854, 20.021], [2.535, 2.998, 18.939], [-0.838, 6.572, 20.316], [-0.744, 2.955, 22.364], [4.55, 1.206, 24.328], [1.784, 2.956, 22.564], [7.362, 8.208, 24.381], [3.256, 2.955, 23.954], [2.908, 10.086, 18.446], [5.92, 1.207, 22.856], [2.109, 1.207, 24.378], [5.33, 3.234, 18.431], [0.308, 6.648, 18.721], [5.921, 4.707, 22.854], [0.395, 9.882, 18.63], [4.409, 6.477, 20.159], [-0.703, 9.872, 20.265], [-0.747, 9.955, 22.365], [5.829, 4.681, 20.657], [-0.746, 6.457, 22.366], [7.363, 4.709, 24.38], [7.058, 7.956, 18.785], [5.918, 8.208, 22.858], [0.672, 4.704, 22.849], [0.502, 1.104, 20.695], [1.711, 4.892, 19.149], [1.633, 1.154, 19.031], [8.419, 0.628, 19.664], [3.253, 9.956, 23.955], [0.547, 8.194, 20.724], [9.969, 2.595, 14.794], [3.291, 4.774, 20.517], [6.85, 4.573, 18.708], [0.67, 1.207, 22.848], [8.507, 6.457, 23.952], [8.056, 6.091, 19.302], [4.551, 4.706, 24.325], [1.315, 8.013, 16.75], [3.254, 6.455, 23.955], [4.506, 2.955, 22.37], [8.111, 2.135, 20.821], [8.274, 3.517, 19.651], [8.064, 4.018, 17.097], [2.109, 8.206, 24.377], [3.279, 8.259, 20.221], [-0.698, 1.207, 24.32], [3.464, 1.139, 20.315], [0.386, 4.889, 20.681], [6.106, 1.534, 20.761], [-0.497, 3.664, 16.597], [1.781, 9.956, 22.565], [7.03, 9.957, 22.568], [4.55, 8.206, 24.33], [5.681, 6.372, 18.441], [2.929, 6.436, 18.634], [8.239, 7.989, 17.175], [1.612, 4.057, 14.327], [3.342, 2.534, 16.228], [5.142, 4.289, 11.026], [7.182, 6.194, 15.141], [-0.111, 10.201, 15.716], [-0.44, 7.008, 16.944], [0.441, 5.685, 14.059], [3.3, 6.374, 15.837], [-0.681, 5.606, 15.567], [7.118, 1.052, 17.157]]}, "run_times": ["melt and quench of 2 cells with the learned potential PET-MAD, 64 runs (157 atoms): 2,923 to 5,324 s each on 4 vCPUs (AMD EPYC, Intel Xeon).", "r²SCAN relaxation, 126 runs (157 atoms): 111 to 1,093 s each on 16 vCPUs (AMD EPYC, Intel Xeon).", "HSE06 single point, 4 runs (157 atoms): 379 to 848 s each on 16 vCPUs (AMD EPYC, Intel Xeon)."]}